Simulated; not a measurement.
{"formula": "WMnRuAl", "space_group": "F-43m", "property": "Bader charges", "method": {"name": "r²SCAN, with Bader's analysis of the density", "program": "our DFT code", "known_error": "In our tests on over 100 crystals, our DFT code's and VASP's mean charges of an element differed by 0.01 e in the median, and by about 0.3 e at most, in perchlorates, where our DFT code's match a calculation with all the electrons."}, "notes": ["A Bader charge is not an oxidation state: in a salt it's usually smaller, and in an alloy it also counts how the atoms share the space.", "Our own script averages the atoms' charges, and gives any maximum of the density on a bond between two like atoms of a non-metal or metalloid to those atoms.", "Electrons between the atoms, as in an electride, count as an atom's unless the density has a maximum there.", "The values leave out spin–orbit coupling."], "values": {"mean_charges_e": {"W": 0.4, "Mn": -0.39, "Ru": -1.95, "Al": 1.94}, "mean_basin_volumes_Å3": {"W": 15.1, "Mn": 12.9, "Ru": 20.1, "Al": 5.4}}, "structure": {"cell": {"a": 5.978}, "sites": [["W", "4a", 0, 0, 0], ["Mn", "4c", 0.25, 0.25, 0.25], ["Ru", "4d", 0.75, 0.75, 0.75], ["Al", "4b", 0.5, 0.5, 0.5]], "relaxed_in": "r²SCAN", "starting_structure": "a calculated one from the Open Quantum Materials Database"}, "ground_state": {"method": "r²SCAN", "program": "our DFT code", "energy_above_hull_meV_per_atom": 134, "magnetic_order": "none"}, "run_times": {"this_property": ["Our DFT code, r²SCAN single point with Bader charges (4 atoms, 16×16×16 k-mesh): 22 s on 4 vCPUs (AMD EPYC)."]}}